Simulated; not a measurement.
{"formula": "Ba2YCu3O6F", "space_group": "Pmmm", "property": "a calculation that gave no result", "of": {"calculation": "magnetocrystalline anisotropy", "settings": {"functional": "r2SCAN", "self-consistent": false}}, "method": {"name": "magnetocrystalline anisotropy, for the crystal as relaxed in r²SCAN+U (U = 3 eV on Cu)", "program": "dft"}, "notes": ["The remaining notes are on the crystal's structure and ground state.", "In our tests on ten oxides and oxychlorides of divalent Cu, the gap in r²SCAN with a U missed measured ones by 0.4 eV on average, and was from 1.0 too narrow to 0.4 too wide.", "r²SCAN+U can choose the wrong magnetic order, or give one to a crystal that really has none."], "structure": {"cell": {"a": 3.808, "b": 3.944, "c": 11.876}, "sites": [["Ba", "2q", 0, 0, 0.3037], ["Y", "1a", 0, 0, 0], ["Cu", "1h", 0.5, 0.5, 0.5], ["Cu", "2t", 0.5, 0.5, 0.1385], ["O", "2r", 0, 0.5, 0.1191], ["O", "2s", 0.5, 0, 0.1212], ["O", "2t", 0.5, 0.5, 0.3436], ["F", "1d", 0.5, 0, 0.5]], "relaxed_in": "r²SCAN+U (U = 3 eV on Cu)", "starting_structure": "a calculated one from the Alexandria database"}, "ground_state": {"method": "r²SCAN+U", "program": "dft", "energy_above_hull_meV_per_atom": 64, "magnetic_order": "antiferromagnetic"}, "notes_on_the_results": {"notes": ["The anisotropy is not settled, since the spins' response to spin–orbit coupling could not be solved in second variation. Self-consistent runs, which don't need that response, weren't made."]}, "run_times": {"this_calculation": ["r²SCAN single point with force-theorem magnetic anisotropy, stopped by an error (26 atoms, 25 k-points, spin-polarised): 36 s on 16 vCPUs (AMD EPYC).", "r²SCAN single point (26 atoms, 25 k-points, spin-polarised): 50 s on 4 vCPUs (AMD EPYC).", "r²SCAN single point (26 atoms, 75 k-points, spin-polarised): 31 s on 16 vCPUs (AMD EPYC).", "pymatgen, Ewald sums of magnetic dipoles: 1 s on 4 vCPUs (AMD EPYC).", "Together these used 21 vCPU-minutes."]}}